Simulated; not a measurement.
{"formula": "Li4MgCd3", "space_group": "P-4m2", "property": "electric field gradients and quadrupole couplings", "method": {"name": "r²SCAN", "program": "dft", "known_error": "In our tests on 74 crystals, 83 quadrupole couplings of various elements lay typically 10% from the measured ones, and within 25% four times in five, though small ones can be far off."}, "notes": ["The gradients are for atoms at rest. Vzz is the tensor's principal value of largest size. A coupling is the size of eQVzz/h, for the isotope's tabulated quadrupole moment Q (Stone, IAEA, INDC(NDS)-0833, 2021). A site's number counts its element's sites in the structure's order."], "caution": "Some of these results are doubtful; see the notes after them.", "structure": {"cell": {"a": 4.743, "c": 6.717}, "sites": [["Li", "1a", 0, 0, 0], ["Li", "1c", 0.5, 0.5, 0.5], ["Li", "2g", 0, 0.5, 0.2626], ["Mg", "1b", 0.5, 0.5, 0], ["Cd", "1d", 0, 0, 0.5], ["Cd", "2g", 0, 0.5, 0.7485]], "relaxed_in": "r²SCAN", "starting_structure": "a guess, made by putting other elements into another crystal's structure, and relaxing or resizing it with learned potentials"}, "values": {"sites": {"Li1": {"Vzz_1e21_V_per_m2": 0.01}, "Li2": {"Vzz_1e21_V_per_m2": -0.02}, "Li3": {"Vzz_1e21_V_per_m2": -0.02}, "Mg": {"Vzz_1e21_V_per_m2": -0.15, "asymmetry": 0.0, "Vzz_axis": "along c", "isotope": "25Mg", "quadrupole_coupling_size_MHz": 0.744, "highest_NQR_line_MHz": 0.223}, "Cd1": {"Vzz_1e21_V_per_m2": 1.13, "asymmetry": 0.0}, "Cd2": {"Vzz_1e21_V_per_m2": null}}}, "ground_state": {"method": "r²SCAN", "program": "dft", "energy_above_hull_meV_per_atom": 2, "magnetic_order": "none"}, "notes_on_the_results": {"notes": ["In 10²¹ V/m², Vzz comes out as +0.33 (asymmetry 0.07) at Cd2. That isn't given as a value, since it changes much with the k-points.", "At Mg, a coarser mesh of k-points changes the gradient by 14%.", "At Li1, Li2, Li3 and Cd1, a coarser mesh of k-points may change the gradient by up to a quarter, or by 0.04 × 10²¹ V/m² where it is small.", "At Li1 the asymmetry comes out as 0.00, and 7Li's coupling and highest NQR line as 0.012 and 0.006 MHz. Only Vzz is given as a value, and it shows only that the gradient is near zero, since in a metal so small a one may be mostly the k-mesh's noise.", "At Li2 the asymmetry comes out as 0.00, and 7Li's coupling and highest NQR line as 0.015 and 0.007 MHz. Only Vzz is given as a value, and it shows only that the gradient is near zero, since in a metal so small a one may be mostly the k-mesh's noise.", "At Li3 the asymmetry comes out as 0.86, and 7Li's coupling and highest NQR line as 0.019 and 0.01 MHz. Only Vzz is given as a value, and it shows only that the gradient is near zero, since in a metal so small a one may be mostly the k-mesh's noise.", "Where the asymmetry is near 1, Vzz's sign and axis say little.", "The remaining notes are on the crystal's structure and ground state.", "Learned potentials relaxed some other structures of this formula and put them higher, and DFT didn't calculate them, so one may still be lower."]}, "run_times": {"this_property": ["r²SCAN single point with electric field gradients (8 atoms, 2,592 k-points): 28 s on 16 vCPUs (Intel Xeon).", "r²SCAN single point with electric field gradients (8 atoms, 1,210 k-points): 45 s on 4 vCPUs (Intel Xeon).", "Together these used 10 vCPU-minutes."]}}